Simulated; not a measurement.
{"formula": "K2LiCdF6", "space_group": "Fm-3m", "property": "electric field gradients and quadrupole couplings", "method": {"name": "r²SCAN", "program": "dft", "known_error": "In our tests on 74 crystals, none a known magnet or with a U, 83 quadrupole couplings lay typically 10% from the measured ones, but small ones can be far off, and in four salts with nearly degenerate d orbitals Fe's Mössbauer splittings were mostly 1.6 to 3 times too large."}, "notes": ["The gradients are for atoms at rest. Vzz is the tensor's principal value of largest size.", "The gradients are those of the magnetic state, whose order, uneven filling of the orbitals or slight distortion can give a site a gradient or an asymmetry that the structure's symmetry forbids. Where it makes a site's atoms differ, the largest is given.", "The remaining notes are on the crystal's structure and ground state.", "Without a U, r²SCAN can turn an insulating oxide or halide with moments into a metal.", "r²SCAN can give a metal moments that are too large, or that the real one lacks, and can choose the wrong order."], "caution": "The crystal's structure or ground state is in some doubt; see the notes after the results.", "structure": {"cell": {"a": 8.235}, "sites": [["K", "8c", 0.25, 0.25, 0.25], ["Li", "4a", 0, 0, 0], ["Cd", "4b", 0.5, 0.5, 0.5], ["F", "24e", 0.2427, 0, 0]], "relaxed_in": "r²SCAN", "starting_structure": "a calculated one from the Open Quantum Materials Database"}, "values": {"sites": {"K": {"Vzz_1e21_V_per_m2": 0.0}, "Li": {"Vzz_1e21_V_per_m2": 0.0}, "Cd": {"Vzz_1e21_V_per_m2": 0.0}, "F": {"Vzz_1e21_V_per_m2": 12.5, "asymmetry": 0.0, "Vzz_axis": "along ⟨100⟩ (along its bonds to Cd and Li)"}}}, "ground_state": {"method": "r²SCAN", "program": "dft", "energy_above_hull_meV_per_atom": 18, "magnetic_order": "ferromagnetic"}, "notes_on_the_results": {"notes": ["Among the atoms of F, Vzz lies along 3 different directions.", "By Löwdin's projections, F's p orbital along the axis of Vzz holds 1.78 electrons, and the two across it 1.97 each on average. These counts move charge from anions to cations, so they compare only between sites with like neighbours, and to about 0.03 electron. In our tests an imbalance of under 0.2 electron followed the gradient poorly.", "The remaining notes are on the crystal's structure and ground state.", "The Cd ions lie on a symmetry axis and, by a rough count from the net moment, may have their d level partly filled. Uniform strains that split it led to no clearly lower state, but no run started from a Jahn–Teller distortion that alternates from ion to ion. So r²SCAN could have missed a gap that needs such a distortion, or an order of the orbitals or charges."]}, "run_times": {"this_property": ["r²SCAN single point with electric field gradients, 2 runs (10 atoms, spin-polarised): 15 s (11×11×11 k-mesh) and 25 s (14×14×14 k-mesh) on 16 vCPUs (Intel Xeon).", "r²SCAN single point (10 atoms, 1,024 k-points, spin-polarised): 69 s on 4 vCPUs (Intel Xeon).", "Together these used 15 vCPU-minutes."]}}